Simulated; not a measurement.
{"formula": "Ba3LaV3O12", "space_group": "Cm", "property": "spin–orbit splittings at the band edges", "method": {"name": "r²SCAN with spin–orbit coupling", "program": "dft", "known_error": "In our tests on 11 semiconductors with no atom heavier than tellurium, r²SCAN's split-off energies were typically 5% under the measured ones (in Carrier and Wei, arXiv:cond-mat/0403409), while its gaps are usually too narrow, and its spin splittings have had only one test against measurement (Sakano et al., arXiv:1205.3005)."}, "notes": ["The bands, and so the gap, were made self-consistent with spin–orbit coupling, with no atom moved.", "Coordinates of k are in the reciprocal axes of the conventional cell.", "The remaining notes are on the crystal's structure and ground state.", "In our tests on thirteen oxides of pentavalent V, the gap in r²SCAN was from 13% narrower than the measured one to 30% wider, and more often wider."], "structure": {"cell": {"a": 21.963, "b": 5.66, "c": 9.523, "beta": 93.64}, "sites": [["Ba", "2a", 0, 0, 0], ["Ba", "2a", 0.0573, 0, 0.6491], ["Ba", "2a", 0.1938, 0, 0.004], ["Ba", "2a", 0.3953, 0, 0.985], ["Ba", "2a", 0.539, 0, 0.3088], ["Ba", "2a", 0.8643, 0, 0.6476], ["La", "2a", 0.3187, 0, 0.3281], ["La", "2a", 0.6802, 0, 0.6362], ["V", "2a", 0.1414, 0, 0.3542], ["V", "2a", 0.2597, 0, 0.6536], ["V", "2a", 0.4605, 0, 0.6546], ["V", "2a", 0.5935, 0, 0.9654], ["V", "2a", 0.8002, 0, 0.0057], ["V", "2a", 0.9224, 0, 0.3119], ["O", "2a", 0.0875, 0, 0.2183], ["O", "2a", 0.189, 0, 0.7146], ["O", "2a", 0.2122, 0, 0.2906], ["O", "2a", 0.3138, 0, 0.785], ["O", "2a", 0.3987, 0, 0.529], ["O", "2a", 0.5212, 0, 0.0284], ["O", "2a", 0.5305, 0, 0.5881], ["O", "2a", 0.6436, 0, 0.1045], ["O", "2a", 0.7452, 0, 0.8655], ["O", "2a", 0.8495, 0, 0.3638], ["O", "2a", 0.8705, 0, 0.9397], ["O", "2a", 0.9701, 0, 0.4585], ["O", "4b", 0.1032, 0.2531, 0.8655], ["O", "4b", 0.129, 0.2411, 0.4594], ["O", "4b", 0.2648, 0.2487, 0.5512], ["O", "4b", 0.2972, 0.2461, 0.104], ["O", "4b", 0.436, 0.2546, 0.2129], ["O", "4b", 0.4569, 0.2408, 0.7615]], "relaxed_in": "r²SCAN", "starting_structure": "a calculated one from the Materials Project"}, "values": {"r²SCAN_gap_without_the_coupling_eV": 3.78, "r²SCAN_gap_with_the_coupling_eV": 3.77, "valence_top_at": "zone-boundary point k = (1, 0, −0.5)", "conduction_bottom_at": "zone-boundary point k = (0, 0, 0.5)", "valence_spin_splitting_meV": 0, "valence_spin_splitting_coefficient_α_eV_Å": 0.05, "conduction_spin_splitting_meV": 0, "conduction_spin_splitting_coefficient_α_eV_Å": "under 0.05"}, "ground_state": {"method": "r²SCAN", "program": "dft", "energy_above_hull_meV_per_atom": 49, "magnetic_order": "none"}, "notes_on_the_results": {"notes": ["Without the coupling, neither edge is a threefold level that lies clear of the other bands, so no split-off energy is given.", "Spins at the valence edge: the band's two branches lie within 1 meV of each other. Near the zone-boundary point k = (1, 0, −0.5) they part by 2αk, with a linear coefficient α of 0.05 eV Å along [0 1 0] and next to nothing across it. The spins keep mostly to one axis, along [1 0 3]. Their component along it makes up 100% of their squared length, with each direction of k weighted by its splitting squared. Rashba's pattern makes up 50% of the spins' squared length, with the same weights.", "Spins at the conduction edge: the band's two branches lie within 1 meV of each other. Near the zone-boundary point k = (0, 0, 0.5) they have no splitting that is linear in k, or one with a coefficient under 0.05 eV Å. The fit gives about 0.009, which is too small to be resolved here."]}, "run_times": {"this_property": ["r²SCAN+SOC single point with band energies (38 atoms, 16 k-points, with a search for the band edges over many further k-points): 3.4 min on 16 vCPUs (AMD EPYC)."]}}